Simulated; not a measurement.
{"formula": "CeNbO4", "space_group": "C2/c", "property": "Bader charges", "method": {"name": "r²SCAN+U (U = 1 eV on Ce), with Bader's analysis of the density", "program": "our DFT code", "known_error": "In our tests on over 100 crystals, our DFT code's and VASP's mean charges of an element differed by 0.01 e in the median, and by about 0.3 e at most, in perchlorates, where our DFT code's match a calculation with all the electrons."}, "notes": ["Sites are numbered by element in the order of the structure's list, and are given only where an element's atoms differ by 0.05 e or more.", "A Bader charge is not an oxidation state: in a salt it's usually smaller, and in an alloy it also counts how the atoms share the space.", "Our own script averages the atoms' charges, and gives any maximum of the density on a bond between two like atoms of a non-metal or metalloid to those atoms.", "The remaining notes are on the crystal's structure and ground state.", "In our tests on UO₂, CeO₂ and CeF₃, the gap in r²SCAN+U was about 1 to 3 eV too narrow (against the measured gaps in Chen and Kaltsoyannis, J. Phys. Chem. C 126, 11426, 2022; Lukens et al., Chemical Science, 2023; and Itoh et al., Journal of Luminescence, 2009).", "r²SCAN+U can choose the wrong magnetic order, or give one to a crystal that really has none."], "caution": "The crystal's structure or ground state is in some doubt; see the notes after the results.", "values": {"mean_charges_e": {"Ce": 2.24, "Nb": 2.78, "O": -1.25}, "charges_of_unlike_sites_e": {"O1": -1.22, "O2": -1.28}, "mean_basin_volumes_Å3": {"Ce": 16.9, "Nb": 9.9, "O": 13.8}}, "structure": {"cell": {"a": 7.322, "b": 11.452, "c": 5.206, "beta": 131.24}, "sites": [["Ce", "4e", 0, 0.1292, 0.25], ["Nb", "4e", 0, 0.6055, 0.25], ["O", "8f", 0.1519, 0.2946, 0.6617], ["O", "8f", 0.2388, 0.4666, 0.1856]], "relaxed_in": "r²SCAN+U (U = 1 eV on Ce)", "starting_structure": "a measured one from the Crystallography Open Database"}, "ground_state": {"method": "r²SCAN+U", "program": "our DFT code", "energy_above_hull_meV_per_atom": 0, "magnetic_order": "ferromagnetic", "kind_of_order_is_decided_in_this_method": false}, "notes_on_the_results": {"notes": ["The remaining notes are on the crystal's structure and ground state.", "The magnetic order is undecided, since the lowest states are too close to rank with confidence.", "The gap depends on the order: in r²SCAN+U and on the same k-points, another state, with opposed spins and no net moment, has a gap that is 0.08 eV wider."]}, "run_times": {"this_property": ["Our DFT code, r²SCAN+U single point with Bader charges (12 atoms, 256 k-points, spin-polarised): 37 s on 16 vCPUs (AMD EPYC)."]}}